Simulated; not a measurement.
{"material": "amorphous Al₀.₆Si₀.₄O₁.₇ on InGaP₂", "family": "amorphous insulators on silicon, germanium and other cubic channels", "design": {"channel": "InGaP2", "host": "Al", "guest": "Si", "share": 0.4, "nitrogen": 0}, "what": "one cell of amorphous Al₀.₆Si₀.₄O₁.₇", "formula": "Al26O73Si17", "method": "Quenched from the melt with the learned potential PET-MAD, which also gave the vibrations, and relaxed with its cell in r²SCAN (our DFT code). The gap with vibrations is from one snapshot, so its difference from the gap at rest is noisy. A gap is at Γ. It passes over one filled level for every 20 anions, and up to as many empty ones that are spread over fewer than ten atoms. The optical permittivity is from r²SCAN in VASP.", "check_against_measurements": {"summary": "This method failed its check, against internal photoemission from one group on 12 channels and photoemission from seven groups on silicon. Between channels, a change in the insulator's conduction edge over the channel's valence edge was 0.68 eV off (root mean square), where 0.5 was allowed and predicting no change gives 0.70. A change of insulator was 0.69 eV off for electrons, against 0.64, and 0.87 for holes, against 0.92. Without silica, both were about twice as far off as predicting no change. Against internal photoemission, the conduction edges of insulators other than silica lay 0.5 eV too low on silicon, on average, and 0.5 eV too high on germanium. Barriers for holes were 0.7 eV too high on average, and Al₂O₃'s and HfO₂'s on silicon 0.9 to 2.3 eV too high. Nine of the alloy channels weren't compared, SiGe among them. The channel's gap, which the barrier for electrons subtracts, is unchecked, as are the density, the permittivity and the bonds.", "properties": {}}, "caveats": ["By our own rule, a cell is partly crystallised if its cations' strongest Bragg peak is over half a perfect crystal's. Glassy ones have 0.15 to 0.4 of it, and some lie between.", "The hybrid's gaps of these glasses can miss those of real films by about 2 eV either way. Silica's is 9.9 eV against a measured 8.9 (Afanas'ev and Stesmans, 2000)."], "quench_ps": 13.8, "partly_crystallised": false, "density_g_cm3": 2.255, "optical_permittivity_zz": 2.192, "gap_ev": {"r2scan": 4.991, "hse06": 6.058, "dielectric_dependent_pbe0": 8.932, "dielectric_dependent_pbe0_with_vibrations": 8.395}, "cations": {"Al": {"anions_around": 4.269, "median_bond_angstrom": 1.793}, "Si": {"anions_around": 4.0, "median_bond_angstrom": 1.624}}, "largest_force_left_ev_angstrom": 0.053, "structure_from_learned_potential": {"lattice_angstrom": [[11.989, 0.0, 0.0], [0.0, 11.989, 0.0], [0.0, 0.0, 11.989]], "sites_fractional": [["O", 0.1431, 0.8799, 0.9282], ["Si", 0.7634, 0.6178, 0.627], ["O", 0.7958, 0.6108, 0.0728], ["Al", 0.2091, 0.2452, 0.8846], ["Al", 0.9402, 0.068, 0.0959], ["O", 0.8094, 0.0976, 0.0248], ["O", 0.9768, 0.8784, 0.7871], ["Al", 0.8116, 0.4531, 0.7704], ["Al", 0.4827, 0.4318, 0.4076], ["O", 0.6909, 0.5687, 0.7312], ["O", 0.6237, 0.4501, 0.3612], ["O", 0.9248, 0.9961, 0.2371], ["O", 0.291, 0.3442, 0.8284], ["O", 0.0895, 0.4945, 0.5546], ["Si", 0.579, 0.9806, 0.1074], ["O", 0.0712, 0.1155, 0.1097], ["O", 0.6677, 0.6596, 0.2781], ["Al", 0.7844, 0.9834, 0.9328], ["O", 0.937, 0.9487, 0.9936], ["O", 0.2257, 0.9644, 0.7275], ["O", 0.5146, 0.0762, 0.6505], ["Si", 0.7368, 0.3706, 0.3364], ["O", 0.444, 0.1204, 0.8627], ["Al", 0.2737, 0.8448, 0.6371], ["O", 0.3971, 0.3515, 0.3303], ["O", 0.794, 0.0201, 0.7911], ["Al", 0.1214, 0.1586, 0.4559], ["Al", 0.9131, 0.8613, 0.2939], ["O", 0.0829, 0.5143, 0.9086], ["Si", 0.6007, 0.088, 0.5501], ["O", 0.1637, 0.6492, 0.4186], ["Al", 0.4241, 0.3857, 0.8228], ["Si", 0.0978, 0.7602, 0.4556], ["O", 0.3454, 0.9336, 0.9205], ["O", 0.6467, 0.2178, 0.5598], ["Al", 0.7916, 0.2668, 0.572], ["O", 0.9949, 0.72, 0.5416], ["O", 0.6607, 0.2754, 0.0423], ["O", 0.4096, 0.8625, 0.5981], ["O", 0.0016, 0.1501, 0.3829], ["Si", 0.1989, 0.0976, 0.6946], ["O", 0.872, 0.1885, 0.197], ["Si", 0.8244, 0.0345, 0.6623], ["O", 0.2073, 0.4427, 0.3749], ["Al", 0.6207, 0.8267, 0.8853], ["O", 0.1389, 0.1531, 0.7983], ["Al", 0.0065, 0.6279, 0.8703], ["Al", 0.5918, 0.3339, 0.6392], ["O", 0.8022, 0.7481, 0.6387], ["O", 0.8657, 0.1557, 0.625], ["O", 0.1757, 0.8377, 0.5321], ["O", 0.6516, 0.077, 0.18], ["Si", 0.615, 0.3948, 0.0091], ["Al", 0.7395, 0.1899, 0.1228], ["O", 0.6288, 0.9589, 0.9777], ["O", 0.7343, 0.3583, 0.6798], ["O", 0.0199, 0.6757, 0.7356], ["O", 0.4646, 0.5031, 0.7441], ["O", 0.6806, 0.2608, 0.2767], ["Al", 0.3765, 0.0644, 0.9786], ["Si", 0.5284, 0.8117, 0.6311], ["O", 0.2684, 0.775, 0.7687], ["O", 0.5697, 0.6932, 0.9006], ["O", 0.7872, 0.8465, 0.3794], ["O", 0.5875, 0.8559, 0.7453], ["O", 0.7214, 0.445, 0.9235], ["Si", 0.441, 0.1515, 0.7358], ["O", 0.129, 0.0963, 0.5817], ["O", 0.2688, 0.1679, 0.0003], ["Al", 0.8423, 0.7529, 0.0365], ["Al", 0.7134, 0.5486, 0.1883], ["Al", 0.0064, 0.588, 0.6176], ["O", 0.6153, 0.4828, 0.1096], ["O", 0.9313, 0.3757, 0.8209], ["O", 0.7879, 0.0926, 0.3797], ["O", 0.8855, 0.9266, 0.5977], ["O", 0.8657, 0.5778, 0.872], ["O", 0.2319, 0.2273, 0.4064], ["Al", 0.6564, 0.122, 0.3232], ["Si", 0.012, 0.8692, 0.9137], ["Al", 0.7052, 0.8015, 0.2586], ["Si", 0.1953, 0.5288, 0.4773], ["O", 0.8361, 0.7978, 0.1784], ["O", 0.9789, 0.7416, 0.9675], ["O", 0.4972, 0.279, 0.735], ["Si", 0.8989, 0.1145, 0.3086], ["O", 0.0996, 0.304, 0.9725], ["O", 0.6055, 0.8713, 0.1834], ["O", 0.4804, 0.5808, 0.4397], ["O", 0.8015, 0.4535, 0.2532], ["O", 0.7079, 0.0073, 0.5832], ["O", 0.5071, 0.6753, 0.6531], ["O", 0.8718, 0.5342, 0.6466], ["Al", 0.6194, 0.5985, 0.4045], ["Al", 0.4398, 0.5495, 0.5932], ["Al", 0.754, 0.8619, 0.5295], ["Si", 0.0127, 0.4001, 0.9277], ["O", 0.9207, 0.4295, 0.0296], ["O", 0.4565, 0.0291, 0.0951], ["O", 0.7172, 0.6019, 0.5057], ["O", 0.7677, 0.8246, 0.9329], ["O", 0.301, 0.5398, 0.5588], ["O", 0.3206, 0.1542, 0.6757], ["O", 0.5076, 0.4124, 0.5526], ["Al", 0.9457, 0.801, 0.6679], ["Al", 0.5552, 0.6135, 0.7837], ["O", 0.2167, 0.3015, 0.201], ["O", 0.0353, 0.8201, 0.353], ["Al", 0.1642, 0.2199, 0.0961], ["Si", 0.2506, 0.8835, 0.8456], ["Si", 0.8252, 0.511, 0.9827], ["Si", 0.2633, 0.3295, 0.3234], ["O", 0.504, 0.3975, 0.9402], ["O", 0.8046, 0.338, 0.4474], ["O", 0.5645, 0.0725, 0.4231], ["O", 0.6143, 0.8178, 0.5258]]}, "structure_after_r2scan": {"lattice_angstrom": [[12.155, 0.176, -0.36], [0.176, 12.179, -0.077], [-0.36, -0.077, 11.687]], "sites_fractional": [["O", 0.1463, 0.8748, 0.938], ["Si", 0.7615, 0.6204, 0.6247], ["O", 0.8054, 0.61, 0.0805], ["Al", 0.2146, 0.2541, 0.8793], ["Al", 0.9428, 0.0656, 0.0993], ["O", 0.8109, 0.0911, 0.0225], ["O", 0.9761, 0.8721, 0.794], ["Al", 0.8094, 0.4569, 0.7684], ["Al", 0.4812, 0.4331, 0.3968], ["O", 0.6938, 0.572, 0.7288], ["O", 0.6183, 0.4519, 0.3531], ["O", 0.9263, 0.9998, 0.2445], ["O", 0.2945, 0.35, 0.8269], ["O", 0.093, 0.4958, 0.5618], ["Si", 0.5843, 0.9849, 0.1057], ["O", 0.0711, 0.1139, 0.1026], ["O", 0.6648, 0.6619, 0.2733], ["Al", 0.7861, 0.975, 0.9341], ["O", 0.9403, 0.941, 0.0038], ["O", 0.2245, 0.9639, 0.7344], ["O", 0.5138, 0.0782, 0.6422], ["Si", 0.733, 0.3727, 0.3388], ["O", 0.4456, 0.1199, 0.8595], ["Al", 0.2731, 0.8415, 0.6449], ["O", 0.3904, 0.3515, 0.3261], ["O", 0.7922, 0.013, 0.7922], ["Al", 0.1301, 0.1599, 0.4522], ["Al", 0.9042, 0.8685, 0.3002], ["O", 0.0828, 0.5109, 0.9158], ["Si", 0.5985, 0.0908, 0.5449], ["O", 0.1493, 0.6419, 0.4159], ["Al", 0.4242, 0.3898, 0.8146], ["Si", 0.0884, 0.7525, 0.4593], ["O", 0.3431, 0.9408, 0.9336], ["O", 0.6437, 0.2168, 0.5632], ["Al", 0.7862, 0.2631, 0.5805], ["O", 0.9877, 0.7147, 0.5417], ["O", 0.6736, 0.2789, 0.0326], ["O", 0.402, 0.8601, 0.5979], ["O", 0.0048, 0.162, 0.3848], ["Si", 0.2024, 0.0935, 0.6912], ["O", 0.8738, 0.1896, 0.1968], ["Si", 0.822, 0.03, 0.6635], ["O", 0.2001, 0.4369, 0.3775], ["Al", 0.6235, 0.8241, 0.8868], ["O", 0.1459, 0.1626, 0.7879], ["Al", 0.0066, 0.6254, 0.8783], ["Al", 0.5879, 0.3337, 0.64], ["O", 0.7993, 0.7479, 0.6396], ["O", 0.8605, 0.15, 0.633], ["O", 0.1683, 0.8231, 0.543], ["O", 0.6631, 0.0776, 0.1763], ["Si", 0.6259, 0.3978, 0.0031], ["Al", 0.7437, 0.1861, 0.1163], ["O", 0.6309, 0.9551, 0.9768], ["O", 0.729, 0.3584, 0.6851], ["O", 0.016, 0.6712, 0.7413], ["O", 0.471, 0.504, 0.7388], ["O", 0.6816, 0.264, 0.2732], ["Al", 0.3796, 0.0725, 0.9774], ["Si", 0.524, 0.8109, 0.6267], ["O", 0.2747, 0.7774, 0.7803], ["O", 0.5766, 0.6932, 0.9014], ["O", 0.7814, 0.8502, 0.382], ["O", 0.5861, 0.8549, 0.7444], ["O", 0.7275, 0.4496, 0.9217], ["Si", 0.4412, 0.1514, 0.7294], ["O", 0.1345, 0.0837, 0.571], ["O", 0.2711, 0.1722, 0.9981], ["Al", 0.8477, 0.7496, 0.0405], ["Al", 0.7216, 0.552, 0.1902], ["Al", 0.0025, 0.5847, 0.6189], ["O", 0.6261, 0.4852, 0.106], ["O", 0.9301, 0.3787, 0.8181], ["O", 0.7939, 0.1, 0.3845], ["O", 0.88, 0.9218, 0.5991], ["O", 0.8676, 0.5793, 0.8774], ["O", 0.2383, 0.2268, 0.4103], ["Al", 0.6621, 0.1286, 0.3205], ["Si", 0.0159, 0.8632, 0.9246], ["Al", 0.7018, 0.8008, 0.2576], ["Si", 0.1901, 0.5267, 0.4791], ["O", 0.83, 0.801, 0.1811], ["O", 0.9839, 0.7385, 0.9779], ["O", 0.4901, 0.2786, 0.7267], ["Si", 0.9002, 0.1196, 0.3135], ["O", 0.1034, 0.303, 0.9673], ["O", 0.6021, 0.8767, 0.1839], ["O", 0.474, 0.5804, 0.4276], ["O", 0.8018, 0.4548, 0.2657], ["O", 0.7039, 0.0066, 0.5797], ["O", 0.5076, 0.6756, 0.647], ["O", 0.8692, 0.5346, 0.6441], ["Al", 0.6095, 0.5995, 0.3943], ["Al", 0.4413, 0.5517, 0.5842], ["Al", 0.7447, 0.8609, 0.5315], ["Si", 0.0142, 0.4003, 0.9291], ["O", 0.9285, 0.4282, 0.0341], ["O", 0.4666, 0.0437, 0.0961], ["O", 0.7088, 0.6065, 0.5004], ["O", 0.7706, 0.8209, 0.933], ["O", 0.3019, 0.5429, 0.5566], ["O", 0.3196, 0.1471, 0.6678], ["O", 0.5093, 0.4154, 0.5455], ["Al", 0.9428, 0.7966, 0.6704], ["Al", 0.56, 0.6131, 0.7814], ["O", 0.2083, 0.2975, 0.1994], ["O", 0.0267, 0.8183, 0.3557], ["Al", 0.1616, 0.2145, 0.0892], ["Si", 0.2502, 0.8848, 0.8569], ["Si", 0.8317, 0.5115, 0.9872], ["Si", 0.2596, 0.3273, 0.3245], ["O", 0.512, 0.3994, 0.9331], ["O", 0.7966, 0.3378, 0.4577], ["O", 0.5672, 0.08, 0.411], ["O", 0.6059, 0.8204, 0.522]]}, "run_times": ["r²SCAN and HSE06 on the channel's crystal in our DFT code (8 atoms): 85 s on 16 vCPUs (Intel Xeon).", "melt, quench and vibrations of the glass with PET-MAD, 6 runs (116 atoms): 2,317 to 2,415 s each on 4 vCPUs (AMD EPYC).", "r²SCAN relaxation of the glass in our DFT code, 6 runs (116 atoms): 118 to 211 s each on 16 vCPUs (AMD EPYC, Intel Xeon).", "levels of the glass in our DFT code, once with HSE06 and twice with dielectric-dependent PBE0, 6 runs (116 atoms): 167 to 314 s each on 16 vCPUs (AMD EPYC, Intel Xeon).", "melt and quench of the insulator on the channel with PET-MAD, 10 runs (254 atoms): 779 to 1,832 s each on 16 vCPUs (AMD EPYC, Intel Xeon).", "r²SCAN relaxation of the stack in our DFT code, 10 runs (254 atoms): 167 to 515 s each on 16 vCPUs (AMD EPYC, Intel Xeon)."]}